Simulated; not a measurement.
{"formula": "Eu2O2(SO4)", "space_group": "C2/c", "property": "relaxed structure and ground state", "method": {"name": "PBE+D3", "program": "dft", "in_general": "The crystal is relaxed with density functional theory in a plane-wave PAW code, using PBE+D3, with spin. That is PBE, a GGA functional, with the D3(BJ) correction for dispersion forces. DFT starts from a learned potential's guess (PET-MAD or PET-OMat) where that lies near the starting structure, and from the starting structure too where the guess goes far. A few collinear magnetic orders are tried wherever a moment survives, and the relaxation keeps the starting symmetry unless such an order lowers it. All this is at 0 K, for perfectly ordered crystals, without zero-point energy, spin–orbit coupling or a Hubbard U.", "caveats": ["The ground state's runs didn't search the filling of the open d or f shell, so a state of lower energy, perhaps with a gap, may have been missed."]}, "caution": "Some of these results are doubtful; see the notes after them.", "values": {"volume_Å3_per_atom": 12.53, "density_g_per_cm3": 6.36, "formation_energy_eV_per_atom": -2.439, "band_gap_eV": 0.0, "magnetic_order": "ferromagnetic", "net_spin_moment_μB_per_formula_unit": 12.0, "largest_atomic_spin_moment_μB": 6.02}, "structure": {"cell": {"a": 13.683, "b": 4.225, "c": 8.2, "beta": 107.84}, "sites": [["Eu", "8f", 0.1699, 0.0092, 0.0843], ["S", "4e", 0, 0.444, 0.25], ["O", "8f", 0.0008, 0.2352, 0.3983], ["O", "8f", 0.0942, 0.3584, 0.7967], ["O", "8f", 0.2451, 0.4811, 0.6226]], "relaxed_in": "PBE+D3", "starting_structure": "a measured one from the Crystallography Open Database", "before_relaxation": {"space_group": "C2/c", "cell": {"a": 13.67, "b": 4.193, "c": 8.139, "beta": 107.46}, "sites": [["Eu", "8f", 0.1698, 0.0046, 0.0847], ["S", "4e", 0, 0.4598, 0.25], ["O", "8f", 0.0003, 0.2309, 0.3951], ["O", "8f", 0.0925, 0.3553, 0.7958], ["O", "8f", 0.2461, 0.4889, 0.6237]]}}, "measured": ["Measured at an unlisted temperature: a = 13.670 Å, b = 4.193 Å, c = 8.139 Å and β = 107.46° (Zeitschrift für anorganische und allgemeine Chemie 628, 2171, 2002; COD 1531329). The relaxed volume is 1.4% larger. In the measured cell, the relaxed fractional coordinates put every atom within 0.07 Å of its measured place."], "notes_on_the_results": {"notes": ["Relaxed Eu₂O₂(SO₄): space group C2/c, 18 atoms in the primitive cell, 12.53 Å³ per atom, 6.36 g/cm³", "Neighbours: Eu has 8 O at 2.29 to 2.76 Å [1 more O at 3.12 Å]. S has 4 O (2 at 1.48 and 2 at 1.50 Å). O1 has 1 S at 1.50 Å and 2 Eu at 2.57 Å. O2 has 1 S at 1.48 Å and 2 Eu at 2.70 and 2.76 Å. O3 has 4 Eu at 2.29 to 2.37 Å. The shortest Eu–Eu distance is 3.57 Å.", "Formation energy: −2.439 eV per atom, from bcc Eu (space group Im-3m, antiferromagnetic in PBE+D3), orthorhombic S₈ (space group Fddd) and O₂ molecules.", "A moment of about 6 μB marks Eu as trivalent, or nearly so. The real trivalent ion has no moment in its ground state, since its orbital moment, which is left out here, cancels its spin. PBE+D3 also puts its one empty majority-spin 4f level at or just above the Fermi level, which closes any real gap or makes it far too narrow.", "Magnetism: undecided, since the lowest states are too close to rank with confidence. One has opposed spins and no net moment, and the results here are for another, which is ferromagnetic, with a net moment of 12.00 μB per formula unit (μ₀M = 1.240 T). The moments within atomic spheres, whose radii are about 0.4 of each atom's shortest bond and so grow with it, are Eu 6.02, O3 −0.24 μB.", "This is the lowest state found from 11 collinear starts. On the structure relaxed from parallel spins, rougher runs with fewer k-points give the states these energies in meV per Eu, by the share of Eu–Eu pairs that are opposed: parallel, 0; none at 3.57 Å, none at 3.61 Å and all at 4.43 Å, +1.4; half at 3.57 Å, half at 3.61 Å and half at 4.43 Å, +68; all at 3.57 Å, none at 3.61 Å and all at 4.43 Å, +84. With the full k-points, and relaxed only where that promised a gain, the best other state lies 1.4 meV per Eu higher. The list leaves out further states, from +84 up.", "Band gap (PBE+D3): none, as the valence and conduction bands overlap, by at least 0.13 eV. The density of states at the Fermi level, averaged over about 0.1 eV, is 1.02 per eV per atom. Its spin polarisation is 100%, in favour of the majority spin. It is a half-metal: the minority spin has a gap of 4.94 eV, with the Fermi level 1.12 eV above the gap's lower edge. But PBE puts europium's filled 4f states too high, which often closes a gap, and makes what is said of the two spins unreliable. The electrons here nearly fill whole bands, so the real crystal may well be a semiconductor."], "on_the_method": {"caveats": ["A moment of about 6 μB marks Eu as trivalent, or nearly so. The real trivalent ion has no moment in its ground state, since its orbital moment, which is left out here, cancels its spin. PBE+D3 also puts its one empty majority-spin 4f level at or just above the Fermi level, which closes any real gap or makes it far too narrow.", "The density of states at the Fermi level, averaged over about 0.1 eV, is 1.02 per eV per atom. Its spin polarisation is 100%, in favour of the majority spin. It is a half-metal: the minority spin has a gap of 4.94 eV, with the Fermi level 1.12 eV above the gap's lower edge. But PBE puts europium's filled 4f states too high, which often closes a gap, and makes what is said of the two spins unreliable."]}}, "run_times": {"this_calculation": ["PBE+D3 single point, 4 runs (18 atoms, spin-polarised): from 10 s (48 k-points) to 25 s (108 k-points, light settings) on 4 vCPUs (AMD EPYC), summing to 70 s.", "PBE+D3 single point, 13 runs (spin-polarised): from 7 s (18 atoms, 128 k-points, light settings) to 36 s (36 atoms, 216 k-points) on 16 vCPUs, summing to 3.3 min.", "PBE+D3 relaxation (18 atoms, 200 k-points, spin-polarised, 6 steps): 40 s on 16 vCPUs (Intel Xeon).", "PBE+D3 single point with band energies, 2 runs (18 atoms, 432 k-points, spin-polarised): 30 s (bands at 282 k-points) and 41 s (bands at 12 k-points) on 16 vCPUs.", "s-dftd3, D3 dispersion energies at several volumes (18 atoms): 1 s on 4 vCPUs (Intel Xeon).", "Together these used 87 vCPU-minutes."]}}